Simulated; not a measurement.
{"formula": "Sc3Ni4Zn4", "space_group": "Immm", "property": "orbital make-up of the electronic states", "method": {"name": "r²SCAN, with Löwdin's projections of the states", "program": "our DFT code", "known_error": "In our tests on 61 crystals, our DFT code and VASP agreed within 0.05 eV on a centre and 1 point on a share nine times in ten, but another choice of orbitals often changes a share by 10 to 60% of itself, and typically moves a centre by 0.1 eV, or by 0.3 for an early metal's d and 0.7 for a metal's p."}, "notes": ["Our DFT code projects the states on free atoms' orbitals, made orthogonal by Löwdin's method, and our own script averages over energy, so counts and shares are approximate.", "A shell's centre is the mean energy of the middle 80% of its filled states, over all its element's atoms, and its marks are the means around their 10% and 90% points. Its count includes its share of the bonds, so a formally empty shell has one too.", "In our tests against measurement (in arXiv:1505.05245 and arXiv:2007.11150), r²SCAN put the d states of Zn and Cd 1.6 to 3.2 eV too high.", "Energies are from the Fermi level, and states are counted down to −12 eV, or −17 for Sc 3d and Zn 3d. A shell may have gaps between its marks, so its centre is a mean and needn't be a level. Weight in a distant band can pull a mark far out, and the centre too.", "Densities of states are of both spins, and are converged to about 5%, except beside narrow peaks and in dips. Those at the Fermi level are averaged over about 0.1 eV, so beside a steep edge they take in its tail.", "The rest of the states lies in shells that aren't named, such as most elements' outer s, or in no orbital, as between the atoms. Most metals' empty p shells aren't projected on, so their neighbours' counts and shares take in part of that weight.", "The d shell of Sc is wide enough to take in part of the neighbours' states, so its weight in the filled states and at the Fermi level can be too high."], "structure": {"cell": {"a": 3.767, "b": 6.881, "c": 12.804}, "sites": [["Sc", "2a", 0, 0, 0], ["Sc", "4j", 0.5, 0, 0.3764], ["Ni", "4h", 0, 0.1716, 0.5], ["Ni", "4i", 0, 0, 0.226], ["Zn", "8l", 0, 0.3077, 0.3294]], "relaxed_in": "r²SCAN", "starting_structure": "a calculated one from the Alexandria database"}, "values": {"filled_shells": {"Sc 3d": {"electrons_per_atom": 2.0, "centre_eV": -2.13, "lower_mark_eV": -5.0, "upper_mark_eV": -0.3}, "Ni 3d": {"electrons_per_atom": 9.0, "centre_eV": -1.91, "lower_mark_eV": -3.0, "upper_mark_eV": -1.1}, "Zn 3d": {"electrons_per_atom": 9.9, "centre_eV": -7.39, "lower_mark_eV": -7.7, "upper_mark_eV": -7.0}}, "states_at_the_fermi_level_per_eV_per_atom": 0.5, "mean_states_per_eV_per_atom_in_ranges_from_the_fermi_level": {"−1.5 to 0 eV": 0.92, "−0.3 to 0 eV": 0.54, "0 to 0.3 eV": 0.54, "0 to 1.5 eV": 0.7}, "shares_at_the_fermi_level_percent": {"Sc 3d": 42, "Ni 3d": 25, "Zn 3d": 1, "the rest": 33}, "states_at_the_fermi_level_per_eV_per_atom_of_its_element": {"Sc 3d": 0.76, "Ni 3d": 0.34, "Zn 3d": 0.009}}, "ground_state": {"method": "r²SCAN", "program": "our DFT code", "energy_above_hull_meV_per_atom": 91, "magnetic_order": "none"}, "notes_on_the_results": {"notes": ["Within 1.5 eV of the Fermi level the density of states, per eV and atom and averaged over about 0.1 eV, is highest (2.41) at the lower end of that range. Within 1.5 eV of the Fermi level it is lowest (0.45) at the upper end of that range."]}, "run_times": {"this_property": ["Our DFT code, r²SCAN single point with density of states (11 atoms, 10×10×10 k-mesh, 18×18×18 k-mesh for the density of states): 2.1 min on 16 vCPUs (Intel Xeon)."]}}